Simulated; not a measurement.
{"material": "amorphous Hf₅₀Lu₃₀La₁₂Si₈ oxide", "family": "amorphous high-κ oxides", "design": {"base": "Hf", "second": "Lu", "second_percent": 30, "third": "Si", "third_percent": 8, "fourth": "La", "fourth_percent": 12, "nitrogen": 0}, "nominal_atomic_percent": {"Hf": 17.92, "La": 4.3, "Lu": 10.75, "O": 64.16, "Si": 2.87}, "method": "One cell of this glass, which learned potentials quenched from the melt and DFT then relaxed. One cell's values scatter about the glass's. Springs kept the hot anions from pairing. So fast a quench leaves more disorder than a real glass has, and the composition may really crystallise or unmix. VASP then calculated the cells in r²SCAN+rVV10 at one k-point, without spin. A learned potential proposes how the ions follow a strain or a field, and directions in which it slides are pinned. That can leave one cell's modulus a fifth too high. The moduli are Voigt's averages, an upper bound. Neighbours are counted within 1.32 times the cation's usual distance to its three nearest anions, and their means are over the cations. The mean bond length averages each kind of bond's median. The formation energy is from the elements' crystals and molecules, with no correction. The electrons' responses are plain r²SCAN's. The spectrum is of independent electrons on a finer mesh, with the empty bands raised by HSE06's shift. Tauc's line is fitted where α is 30,000 to 200,000 per cm, and no gap is given where it ends well below the cells' lowest transitions. The index is at 633 nm, from ε∞ in a finite field, with that spectrum's dispersion.", "check_against_measurements": {"summary": "Against measurements on dense films and bulk glasses of oxides and oxynitrides, this method's mean error, and its root-mean-square error in a change, were: density 1% low and 5% (45 cases); Young's modulus 18% low and 21% (29 cases); index 1% high and 3% (34 cases); dielectric constant κ 3% low and 37% (76 cases); Tauc gap 13% low and 23% (31 cases, and 1 with no value). Over amorphous materials of all sorts, they were 1% high and 2% for 50 bond lengths, and 1% high and 13% for 53 coordination numbers. No formation energy or thermal conductivity was compared.", "properties": {"density": {"bar": "met", "least_change_taken_as_resolved": "12%"}, "Young's modulus": {"bar": "missed, with an error in a change of 21% (23% among films), against a bar of 11% and 64% for predicting no change", "least_change_taken_as_resolved": "26%"}, "refractive index": {"bar": "missed, with an error in a change of 4.1% among films, against a bar of 3.5% and 19% for predicting no change", "least_change_taken_as_resolved": "7%"}, "dielectric constant κ": {"bar": "missed, with an error in a change of 37% (45% among films), against a bar of 15% and 90% for predicting no change", "least_change_taken_as_resolved": "57%"}, "Tauc gap": {"bar": "missed, with an error in a change of 23%, against a bar of 9% and 39% for predicting no change", "least_change_taken_as_resolved": "26%"}, "mean bond length": {"bar": "missed, with an error in a change of 2.7% among films, against a bar of 2% and 22% for predicting no change", "least_change_taken_as_resolved": "4%"}, "mean coordination number": {"bar": "missed, with an error in a change of 13% (15% among films), against a bar of 10% and 69% for predicting no change", "least_change_taken_as_resolved": "17%"}}}, "atoms_in_the_cell": {"Hf": 18, "La": 4, "Lu": 12, "O": 66, "Si": 3}, "density_g_per_cm3": 8.538, "youngs_modulus_gpa": 128.138, "mean_coordination": 6.27, "mean_bond_length_angstrom": 2.179, "formation_energy_ev_per_atom": -3.71, "static_dielectric_constant": 15.586, "refractive_index": 2.004, "tauc_gap_ev": 5.497, "bulk_modulus_gpa": 88.229, "shear_modulus_gpa": 50.932, "electronic_dielectric_constant": 3.909, "hse06_gap_between_levels_at_gamma_ev": 5.227, "failures": [], "structure_from_the_learned_potential": {"cubic_cell_side_angstrom": 11.096, "positions_angstrom": {"Hf": [[9.722, 8.046, 1.123], [4.05, 5.037, 6.736], [3.722, 1.854, 2.433], [0.168, 0.427, 1.483], [5.338, 10.599, 4.523], [5.628, 4.315, 1.155], [0.991, 8.938, 10.02], [0.362, 5.515, 9.622], [1.24, 6.765, 6.884], [1.858, 3.408, 0.286], [6.387, 10.588, 0.892], [1.731, 6.545, 1.524], [8.575, 7.571, 9.178], [6.636, 7.344, 1.211], [9.33, 2.141, 5.445], [0.67, 9.098, 3.763], [7.558, 2.017, 2.694], [5.027, 1.87, 6.635]], "La": [[6.507, 7.791, 6.279], [7.156, 4.088, 8.704], [3.207, 9.741, 7.191], [9.697, 4.513, 1.121]], "Lu": [[9.541, 5.411, 6.979], [6.556, 4.755, 4.402], [3.359, 7.211, 4.485], [3.76, 6.72, 9.709], [1.731, 1.344, 5.068], [8.495, 9.951, 3.422], [10.258, 9.581, 6.977], [7.659, 0.343, 7.963], [9.561, 6.629, 4.09], [4.75, 1.765, 10.079], [1.053, 4.469, 4.038], [3.288, 9.708, 1.368]], "O": [[4.527, 0.53, 0.726], [6.176, 5.857, 2.541], [3.22, 3.08, 7.081], [6.956, 9.309, 4.667], [10.151, 8.58, 10.246], [11.02, 6.541, 0.364], [9.989, 8.99, 4.821], [8.453, 9.366, 8.073], [4.842, 5.2, 8.527], [0.08, 2.711, 4.998], [6.142, 1.957, 8.27], [5.306, 8.893, 1.395], [1.408, 1.204, 7.217], [2.492, 7.949, 0.232], [9.068, 0.928, 3.611], [8.782, 3.419, 6.916], [10.381, 9.743, 2.165], [9.909, 2.099, 1.09], [7.848, 3.049, 4.369], [0.159, 3.711, 10.407], [2.803, 5.822, 2.996], [7.617, 6.398, 7.872], [11.031, 5.989, 5.44], [2.692, 2.766, 3.878], [6.063, 3.369, 10.555], [4.434, 8.96, 5.244], [1.424, 10.317, 0.414], [10.308, 7.484, 7.533], [9.318, 0.467, 6.573], [7.687, 1.061, 0.738], [3.8, 0.518, 5.65], [3.355, 7.057, 7.324], [5.328, 6.106, 0.169], [2.32, 5.361, 10.786], [4.08, 9.012, 9.486], [2.545, 2.471, 9.606], [8.29, 6.835, 0.102], [3.873, 3.241, 0.856], [8.598, 1.77, 9.499], [6.586, 8.201, 9.788], [6.427, 0.734, 5.796], [10.006, 4.782, 3.282], [3.814, 0.876, 8.24], [6.57, 0.14, 2.863], [8.366, 7.534, 2.587], [0.627, 5.019, 7.733], [0.956, 11.074, 3.567], [6.161, 10.803, 9.913], [2.384, 5.517, 5.603], [5.519, 2.812, 2.843], [7.916, 9.342, 1.086], [10.117, 0.066, 10.908], [3.873, 11.059, 3.114], [1.037, 4.466, 1.806], [0.082, 7.383, 2.666], [0.997, 9.745, 8.243], [1.495, 7.193, 9.032], [1.558, 8.442, 5.545], [5.081, 6.136, 5.313], [2.421, 8.461, 2.876], [5.753, 9.727, 7.641], [1.797, 1.689, 1.44], [7.557, 3.735, 1.608], [9.476, 5.547, 9.276], [7.987, 6.019, 5.319], [5.557, 3.732, 6.096]], "Si": [[5.643, 9.39, 9.222], [9.077, 1.293, 10.946], [2.528, 1.936, 8.072]]}}, "structure_relaxed_by_dft": {"cubic_cell_side_angstrom": 11.088, "positions_angstrom": {"Hf": [[9.703, 8.091, 1.098], [4.048, 4.993, 6.706], [3.745, 1.867, 2.423], [0.096, 0.457, 1.56], [5.355, 10.589, 4.533], [5.603, 4.338, 1.166], [0.982, 8.859, 10.059], [0.387, 5.477, 9.604], [1.259, 6.763, 6.89], [1.839, 3.4, 0.307], [6.352, 10.604, 0.932], [1.753, 6.546, 1.517], [8.587, 7.553, 9.163], [6.618, 7.357, 1.198], [9.346, 2.12, 5.431], [0.678, 9.065, 3.758], [7.686, 2.047, 2.612], [5.014, 1.854, 6.644]], "La": [[6.51, 7.759, 6.298], [7.176, 4.057, 8.707], [3.204, 9.728, 7.206], [9.679, 4.617, 1.112]], "Lu": [[9.555, 5.377, 6.958], [6.568, 4.712, 4.344], [3.39, 7.192, 4.487], [3.778, 6.699, 9.682], [1.757, 1.336, 5.064], [8.494, 9.953, 3.434], [10.297, 9.56, 6.975], [7.621, 0.316, 7.899], [9.543, 6.66, 4.089], [4.75, 1.785, 10.081], [1.04, 4.474, 4.035], [3.262, 9.724, 1.368]], "O": [[4.478, 0.528, 0.728], [6.111, 5.912, 2.545], [3.179, 3.045, 7.061], [6.953, 9.285, 4.675], [10.091, 8.664, 10.226], [11.083, 6.664, 0.269], [9.982, 8.938, 4.824], [8.432, 9.315, 8.007], [4.835, 5.136, 8.499], [0.102, 2.712, 5.014], [6.125, 1.959, 8.277], [5.284, 8.893, 1.399], [1.398, 1.123, 7.218], [2.53, 7.937, 0.221], [9.205, 0.931, 3.517], [8.783, 3.377, 6.897], [10.364, 9.729, 2.201], [9.698, 2.183, 1.17], [7.842, 2.964, 4.367], [0.12, 3.69, 10.449], [2.856, 5.798, 2.96], [7.63, 6.357, 7.864], [11.039, 6.004, 5.434], [2.706, 2.776, 3.863], [6.095, 3.383, 10.587], [4.436, 8.955, 5.245], [1.325, 10.259, 0.486], [10.32, 7.453, 7.565], [9.318, 0.43, 6.521], [7.568, 1.118, 0.655], [3.813, 0.512, 5.638], [3.381, 7.046, 7.298], [5.332, 6.116, 0.143], [2.323, 5.332, 10.767], [4.079, 8.999, 9.468], [2.506, 2.462, 9.607], [8.299, 6.849, 0.096], [3.858, 3.232, 0.838], [8.584, 1.808, 9.453], [6.588, 8.175, 9.754], [6.442, 0.71, 5.839], [9.975, 4.775, 3.296], [3.801, 0.872, 8.241], [6.638, 0.188, 2.89], [8.354, 7.538, 2.561], [0.654, 4.99, 7.714], [0.974, 11.038, 3.594], [6.151, 10.783, 9.933], [2.391, 5.516, 5.586], [5.54, 2.808, 2.797], [7.897, 9.37, 1.087], [10.068, 0.157, 10.971], [3.909, 11.057, 3.118], [1.007, 4.515, 1.794], [0.078, 7.364, 2.63], [1.029, 9.68, 8.288], [1.52, 7.146, 9.012], [1.54, 8.459, 5.572], [5.105, 6.103, 5.312], [2.415, 8.432, 2.872], [5.756, 9.738, 7.635], [1.736, 1.692, 1.472], [7.545, 3.866, 1.68], [9.485, 5.524, 9.291], [7.989, 5.984, 5.316], [5.521, 3.684, 6.03]], "Si": [[5.645, 9.384, 9.221], [9.001, 1.36, 10.93], [2.492, 1.91, 8.076]]}}, "run_times": ["melt and quench on the learned potential PET-MAD-S 1.6 (with VASP's single points, to correct its pressure), 6 runs (98 to 103 atoms): 8,924 to 11,281 s each on 4 vCPUs (AMD EPYC).", "r²SCAN+rVV10 relaxation in VASP, 6 runs (98 to 103 atoms): 1,290 to 4,189 s each on 16 vCPUs (AMD EPYC).", "r²SCAN response to a field in VASP, 4 runs (98 to 103 atoms): 3,430 to 5,725 s each on 16 vCPUs (AMD EPYC).", "r²SCAN+rVV10 force constants in VASP, 4 runs (98 to 103 atoms): 1,913 to 2,663 s each on 16 vCPUs (AMD EPYC).", "r²SCAN+rVV10 elastic constants in VASP, 6 runs (98 to 103 atoms): 1,036 to 13,062 s each on 16 vCPUs (AMD EPYC, Intel Xeon).", "HSE06 levels in VASP, 4 runs (98 to 103 atoms): 475 to 614 s each on 16 vCPUs (AMD EPYC).", "r²SCAN optical spectrum in VASP, 4 runs (98 to 103 atoms): 771 to 1,232 s each on 16 vCPUs (AMD EPYC, Intel Xeon)."]}